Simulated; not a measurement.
{"formula": "Cu2CdGeTeS3", "space_group": "Cm", "property": "point defect", "of": {"defect": "N on Te's site"}, "method": {"name": "DD-RSH-CAM supercell at one k-point, with the atoms held where r²SCAN left them after a search in PBEsol, and corrected for its size", "program": "VASP 6.6.1, with our DFT code for the band gap and the permittivities, and pydefect 0.10.1 for the correction", "known_error": "Four deep acceptors' levels were 0.4 to 1.2 eV deeper than measured."}, "notes": ["Those differ slightly, which adds to the error of any difference between the runs, and can by itself fail a check.", "Charges from +1 to −1 were calculated, in a supercell of 48 atoms whose images lie 10.4 Å apart. There, at one mean-value k-point, away from Γ, VASP relaxed eight defect structures with PBEsol, and then, with r²SCAN, the best at each charge that the defect held. A relaxation stops, often at its first step in the second functional, once it is predicted to gain under 4 meV more in the first or 8 meV in the second, and that gain is counted. One that runs out of steps may have up to 50 meV left. The size correction (after Kumagai and Oba) uses a static permittivity of 11.2 to 11.7 by axis, from our DFT code's perturbation theory with r²SCAN. That functional gives this crystal a direct gap of only 0.50 eV, so the permittivity is a rough one, from a coarse k-mesh that avoids the points of high symmetry.", "VASP then ran DD-RSH-CAM on two of the defect's structures and on the perfect cell, with the atoms held. Those are the states that were stable in r²SCAN or might become so, and the hybrid hasn't tested any other charge. The valence-band top is the perfect cell's highest level, moved by r²SCAN's step from its k-point to the true top, and the gap of 1.5 eV is DD-RSH-CAM's by our DFT code. These values leave out spin–orbit coupling, which hardly changes the ground state's gap. DD-RSH-CAM's share of exact exchange falls from 100% at short range to 10% at long range, which is the inverse of the crystal's electronic permittivity, and is half way between at 0.4 Å. In our tests DD-RSH-CAM gives Cu₂O its measured gap, but makes those of CuCl, CuBr and CuI 0.5 to 0.8 eV too wide.", "Only the nearest neighbours are listed, so longer bonds may be left out.", "A shallow level's depth isn't the hybrid's own, since the model takes its mass and permittivity from the study in r²SCAN.", "The remaining notes are on the crystal's structure and ground state.", "r²SCAN puts Cu's and Ag's filled d levels too high, so such a compound's gap is typically 0.6 to 1.1 eV too narrow, and can close."], "caution": "Some of these results are doubtful; see the notes after them.", "structure": {"cell": {"a": 8.033, "b": 7.992, "c": 6.672, "beta": 125.58}, "sites": [["Cu", "4b", 0, 0.2234, 0], ["Cd", "2a", 0.4881, 0, 0.4547], ["Ge", "2a", 0.9656, 0, 0.4669], ["Te", "2a", 0.3575, 0, 0.7596], ["S", "2a", 0.8784, 0, 0.7346], ["S", "4b", 0.3474, 0.2754, 0.2073]], "relaxed_in": "r²SCAN", "starting_structure": "a calculated one from the Open Quantum Materials Database"}, "values": {"host_band_gap_eV": 1.52, "stable_charges": [0, -1], "transition_levels": [{"charges": "0/-1", "above_valence_band_eV": 0.05, "below_conduction_band_eV": 1.47, "kind": "shallow acceptor"}]}, "ground_state": {"method": "r²SCAN", "program": "our DFT code", "energy_above_hull_meV_per_atom": 41, "magnetic_order": "none"}, "notes_on_the_results": {"notes": ["As the Fermi level rises through the gap, the defect's charge goes from 0 to −1. (0/−1) is shallow: no deeper state of its hole was found, and a hydrogen-like model with a calculated band mass of 0.5 free-electron masses binds it by roughly 0.052 eV. No positive state was found to be stable in the gap.", "Counting from the valence-band top, the study from r²SCAN's energies, in HSE06's gap of 1.2 eV, has (0/−1) shallow, about 0.052 eV from the valence-band top by a hydrogen-like model.", "At a charge of −1, it has 1 Ge at 1.84 Å, 2 Cu at 1.99 Å and 1 Cd at 2.23 Å, where Te had 1 Ge at 2.56 Å, 2 Cu at 2.58 Å and 1 Cd at 2.78 Å, and lies 0.3 Å off the site, and 2 Cu atoms have moved 0.7 Å towards the defect's site.", "In DD-RSH-CAM some of the charge is in a band at a charge of 0, so that state is left out.", "At a charge of −1, DD-RSH-CAM leaves a force of 1.2 eV/Å, net of any in the perfect cell, on an atom, so that state might gain up to some tenths of an eV by relaxing.", "These further numbers aren't settled. A state at a charge of 0 isn't counted, since some of the charge is in a band. If it is counted, then by DD-RSH-CAM's own states, at 0 and −1, (0/−1) lies 0.08 eV above the valence-band top. The energy of so spread a hole depends on the cell. At its one k-point, the perfect crystal's highest filled level lies 0.17 eV below the valence-band top, and the hole gains up to 0.19 eV by exchange with itself."]}, "run_times": {"this_property": ["Our DFT code, r²SCAN DFPT permittivity and Born charges with their ground state (8 atoms, 245 k-points, further k-points of its own for the field's response): 1.9 min on 16 vCPUs (AMD EPYC).", "Our DFT code, RPA@r²SCAN dielectric matrix at one q-point with its ground state (8 atoms, 4 k-points, 727 empty bands, 150 eV screening cutoff): 11 s on 16 vCPUs (AMD EPYC).", "Our DFT code, DD-RSH-CAM single point (8 atoms, 80 k-points): 47 s on 16 vCPUs (AMD EPYC).", "Our DFT code, DD-RSH-CAM's screened stand-in single point with band energies (8 atoms, 80 k-points, bands at 1 k-point): 50 s on 16 vCPUs (AMD EPYC).", "Our DFT code, r²SCAN single point (8 atoms, 60 k-points): 6 s on 4 vCPUs (AMD EPYC).", "Our DFT code, HSE06 single point with band energies (8 atoms, 80 k-points, bands at 1 k-point): 44 s on 16 vCPUs (AMD EPYC).", "Our DFT code, r²SCAN single point with band energies (8 atoms, 5×5×5 k-mesh, bands at 4 k-points): 11 s on 4 vCPUs (AMD EPYC).", "Our DFT code, r²SCAN DFPT permittivity and Born charges with their ground state (8 atoms, 48 k-points): 69 s on 16 vCPUs (AMD EPYC).", "Our DFT code, r²SCAN DFPT Γ-point phonons with their ground state (8 atoms, 48 k-points): 9.9 min on 16 vCPUs (AMD EPYC).", "pydefect, finite-size charge corrections, 8 runs: 1 to 2 s each on 4 vCPUs, summing to 15 s.", "Its runs, timed or not, include those on the perfect crystal, and the semilocal search for the defect's structures."]}}